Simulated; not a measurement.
{"material": "Mn₅Ge₃ on F-terminated diamond(001)", "family": "contacts to diamond", "design": {"semiconductor": "diamond", "face": "(001)", "contact": "Mn5Ge3", "termination": "F"}, "method": "Our DFT code. The contact is strained by up to 7% to fit the semiconductor's face, in up to eight orientations. For each, the learned potential PET-MAD searches where the two crystals end and how their outer atoms lie. Cells are ranked by its interface energy plus its energy for straining 1 nm of the contact. The lowest four, of those within 0.4 J/m² of the lowest, are relaxed in r²SCAN with PAW at 480 eV. Each alternates semiconductor and contact, with no vacuum and two interfaces, which are searched separately. Unless the face is polar, its barrier is the mean of the two. The electrostatic potential in the semiconductor's middle places the bulk's HSE06 band edges against r²SCAN's Fermi level, and the result is the mean over the cells. A cell's k-mesh is shifted to leave out the zone's centre and its other high-symmetry points, so that r²SCAN's narrow gap holds the Fermi level back less. VASP supplied the edges' small steps from the k-mesh to the true extrema, and the valence edge's rise by spin–orbit coupling.", "check_against_measurements": {"summary": "This method failed its comparison with measurements on such contacts. Against published hole barriers of 38 contacts on bare or terminated diamond, it was 0.62 eV off (root mean square), and 0.31 eV too high on average. The difference between two contacts or terminations was 0.66 eV off, which ties with the 0.67 eV of predicting none. Compounds and interface energies are unchecked. That comparison came before terminated faces were made to keep their order, and a rerun of most of those cases was no better. The calculated gap is 5.30 eV, against a measured 5.47 (as quoted by Baumann and Nemanich, Journal of Applied Physics 83, 2072, 1998). So these values are this method's, and aren't known to be a real contact's.", "properties": {}}, "no_result": "1 of its 1 cells gave no result, as their electrons didn't reach self-consistency, their distances or energies were impossible, or their runs were lost.", "run_times": ["structure search with the learned potential PET-MAD (188 atoms): 1,157 s on 16 vCPUs (AMD EPYC)."]}